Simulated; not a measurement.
{"formula": "LiBaAs", "space_group": "P-6m2", "property": "point defect", "of": {"defect": "Li vacancy"}, "method": {"name": "r²SCAN+rVV10 supercell at one k-point, searched from several starting structures in PBEsol, corrected for its size, and set against HSE06's band edges", "program": "VASP 6.6.1, with our DFT code for the band edges and the permittivity, and pydefect 0.10.1 for the correction"}, "notes": ["Charges from +3 to −1 were calculated, in a supercell of 48 atoms whose images lie 11.9 Å apart. There, at one mean-value k-point, away from Γ, VASP relaxed 15 defect structures with PBEsol, and then, with r²SCAN+rVV10, the best at each charge that the defect held. A relaxation stops, often at its first step in the second functional, once it is predicted to gain under 4 meV more in the first or 8 meV in the second, and that gain is counted. One that runs out of steps may have up to 50 meV left. The size correction (after Kumagai and Oba) uses a static permittivity of 14 to 31 by axis.", "Only the nearest neighbours are listed, so longer bonds may be left out.", "The remaining notes are on the crystal's structure and ground state.", "A real form can lie above another if it is made at high pressure or temperature. DFT can also misrank two forms, as r²SCAN puts rutile above anatase, and hcp Co above bcc."], "caution": "Some of these results are doubtful; see the notes after them.", "values": {"host_band_gap_eV": 1.22, "stable_charges": [3, -1], "further_charges_may_be_stable": true, "transition_levels": [{"charges": "+3/-1", "above_valence_band_eV": 0.08, "below_conduction_band_eV": 1.15}], "formation_energy_with_fermi_level_at_valence_band_top_eV": {"+3": 0.94, "+2": 1.17, "+1": 1.9, "-1": 1.25}, "formation_energy_with_fermi_level_in_mid_gap_eV": 0.64, "growth_for_these_energies": {"favours_the_defect": "most", "chemical_potentials_from_elements_at_0_K_eV": {"Li": -0.67}, "in_equilibrium_with": ["solid Li₄BaAs₂ from OQMD", "solid Ba₅As₄ (structure by analogy)"]}, "opposite_growth": {"chemical_potentials_from_elements_at_0_K_eV": {"Li": -0.08}, "in_equilibrium_with": ["solid Li₄BaAs₂ from OQMD", "solid Ba₅As₃ from the Materials Project"], "adds_to_formation_energy_eV": 0.59}}, "structure": {"cell": {"a": 4.506, "c": 4.571}, "sites": [["Li", "1a", 0, 0, 0], ["Ba", "1d", "1/3", "2/3", 0.5], ["As", "1e", "2/3", "1/3", 0]], "relaxed_in": "r²SCAN+rVV10", "starting_structure": "a calculated one from the Materials Project"}, "ground_state": {"method": "r²SCAN+rVV10", "program": "our DFT code", "energy_above_hull_meV_per_atom": 44, "magnetic_order": "none"}, "notes_on_the_results": {"notes": ["Aligned by the mean electrostatic potential, HSE06's valence-band top lies 0.24 eV below r²SCAN+rVV10's, and its conduction-band bottom 0.09 eV above r²SCAN+rVV10's, whose gap is 0.89 eV with the supercell's settings. Unless it is said below, a deep level stays put while those edges move, so its depth changes by that edge's shift.", "The level (+3/−1) takes more than one electron at once (negative U), and there the charge +2 lies 0.15 eV higher, +1 lies 0.80 eV higher and 0 lies 0.07 eV higher by a hydrogen-like estimate.", "At a charge of −1, its 3 nearest As (at first 2.60 Å away) move about 0.15 Å outwards. At a charge of +3, one As atom nearby moves 2.6 Å, into the empty site, and then has 2 As at 2.54 Å.", "That near the valence-band top, and at so high a charge, (+3/−1) may not lie in the gap at all, given the error of the correction for the cell's size.", "The remaining notes are on the crystal's structure and ground state.", "The crystal lies 44 meV per atom above another structure of this formula, one built by analogy with a form of LiBaP, in space group P6_3/mmc.", "At its size, the gap in r²SCAN+rVV10 is typically 20 to 40% too narrow, by our tests, and can be under half the real one."], "on_the_method": {"known_error": "This sort of defect wasn't checked systematically, but donors' levels deeper than 0.1 eV were 0.4 eV from measured ones on average, and anion vacancies' 0.6 eV; formation energies were 0.5 eV off for Schottky and Frenkel pairs, nearly all in halides, and a like calculation of neutral oxygen vacancies was 0.8 eV off."}}, "run_times": {"this_property": ["Our DFT code, r²SCAN single point, 2 runs (3 atoms): 7 s (5×5×5 k-mesh) and 7 s (8×8×8 k-mesh) on 4 vCPUs (AMD EPYC).", "Our DFT code, r²SCAN single point with band energies, 2 runs (3 atoms, 7×7×7 k-mesh): 7 s (bands at 3 k-points) and 11 s (bands at 133 k-points) on 4 vCPUs (AMD EPYC).", "Our DFT code, HSE06 single point with band energies (3 atoms, 6×6×6 k-mesh, bands at 1 k-point): 21 s on 16 vCPUs (AMD EPYC).", "Our DFT code, r²SCAN single point with band energies (3 atoms, 7×7×7 k-mesh, bands at 4 k-points): 8 s on 4 vCPUs (Intel Xeon).", "Our DFT code, r²SCAN DFPT Γ-point phonons, permittivity and Born charges with their ground state (3 atoms, 7×7×7 k-mesh, further k-points of its own for the field's response): 59 s on 4 vCPUs (Intel Xeon).", "pydefect, finite-size charge corrections, 16 runs: 2 s each on 4 vCPUs (AMD EPYC), summing to 32 s.", "Its runs, timed or not, include those on the perfect crystal, and any on an element, but not those behind its hull of competing phases."]}}